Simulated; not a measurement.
{"formula": "Bi2CoAlO6", "space_group": "R3", "property": "surface energy and band edges", "of": {"face": "(0 2 -2 1)", "terminations": ["BiO, with O at 0.13 Å and Co at 0.52 Å beneath it as cut", "O, with Al at 0.28 Å beneath it as cut"]}, "method": {"name": "r²SCAN+U (U = 2.3 eV on Co) on a slab", "program": "dft"}, "notes": ["The cut breaks 10.4 Bi–O (2.31 to 2.47 Å), 6.2 Co–O (1.92 to 1.95 Å) and 4.1 Al–O (1.88 to 1.97 Å) bonds per nm², besides 10.4 Bi–O (2.99 Å) contacts, for the two new faces together.", "The slab's two sides differ, so its energy and stress are their means, and any pair of numbers is in the order of the terminations.", "With a U, the d or f electrons at a face may have several states, and no other was sought.", "The slab is bare and stoichiometric. A learned potential (PET-OMat) chose its cut.", "The values leave out spin–orbit coupling.", "The remaining notes are on the crystal's structure and ground state.", "In a compound of low-spin Fe, Co or Ni without moments, the gap in r²SCAN+U can be too wide as well as too narrow."], "caution": "Some of these results are doubtful; see the notes after them.", "values": {"mean_surface_energy_J_per_m2": null, "ionisation_energy_eV": null, "electron_affinity_eV": null}, "structure": {"cell": {"a": 5.378, "c": 13.248}, "sites": [["Bi", "3a", 0, 0, 0], ["Bi", "3a", 0, 0, 0.4981], ["Al", "3a", 0, 0, 0.2277], ["Co", "3a", 0, 0, 0.723], ["O", "9b", 0.1233, 0.3438, 0.2986], ["O", "9b", 0.1236, 0.7761, 0.7988]], "relaxed_in": "r²SCAN+U (U = 2.3 eV on Co)", "starting_structure": "a guess, made by putting other elements into a known structure and scaling its cell", "slab": {"atoms": 80, "thickness_A": 18.3, "surface_cell": {"a": 5.38, "b": 9.36, "gamma": 106.7}}}, "ground_state": {"method": "r²SCAN+U", "program": "dft", "energy_above_hull_meV_per_atom": 89, "magnetic_order": "none"}, "notes_on_the_results": {"notes": ["As cut, the slab has an electric field inside, from a polar cut or from charge that passes between its sides, and it wasn't relaxed. Another termination of this face needn't have one. Such a field tilts a slab's levels, and makes its energy depend on its thickness. So its figures are unreliable, and none is given as a value."], "on_the_method": {"known_error": "None applies, since it gives no value."}}, "run_times": {"this_property": ["The learned potential PET-OMat, first guess at the structure, which DFT may not use (10 atoms): 8 s on 4 vCPUs (Intel Xeon).", "The learned potential PET-OMat, screening and relaxations of candidate slabs, 5 runs (at most 128 atoms): from 80 s (1 face) to 8.1 min (13 faces) on 16 vCPUs, summing to 15 min.", "r²SCAN+U single point, 23 runs: from 16 s (20 atoms, 72 k-points) to 16 min (160 atoms, 44 k-points, cell with vacuum) on 16 vCPUs, summing to 74 min.", "r²SCAN+U single point, 5 runs (10 atoms): from 16 s (96 k-points) to 24 s (112 k-points) on 4 vCPUs (Intel Xeon), summing to 1.7 min.", "r²SCAN+U relaxation in a fixed cell, 2 runs (cell with vacuum): 54 s (60 atoms, 6 k-points, 8 steps) and 4.2 min (100 atoms, 15 k-points, 7 steps) on 16 vCPUs (Intel Xeon).", "r²SCAN+U single point with band energies (100 atoms, 24 k-points, bands at 22 k-points, cell with vacuum): 7.3 min on 16 vCPUs (Intel Xeon).", "r²SCAN+U single point with band energies, 2 runs (10 atoms, bands at 1 k-point): 8 s (4×4×4 k-mesh) and 14 s (98 k-points) on 4 vCPUs (Intel Xeon).", "HSE06 single point with band energies (10 atoms, 98 k-points, bands at 3 k-points): 24 s on 16 vCPUs (Intel Xeon).", "HSE06 single point (60 atoms, 6 k-points, cell with vacuum): 3.5 min on 16 vCPUs (Intel Xeon).", "Together these used 28 vCPU-hours.", "These runs were for 7 cuts of its faces together."]}}